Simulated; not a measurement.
{"formula": "Fr3BrF2", "space_group": "Immm", "property": "electric field gradients and quadrupole couplings", "method": {"name": "r²SCAN+rVV10", "program": "dft", "known_error": "In our tests on 74 crystals, 83 quadrupole couplings of various elements lay typically 10% from the measured ones, and within 25% four times in five, though small ones can be far off."}, "notes": ["The gradients are for atoms at rest. Vzz is the tensor's principal value of largest size. A coupling is the size of eQVzz/h, for the isotope's tabulated quadrupole moment Q (Stone, IAEA, INDC(NDS)-0833, 2021). A site's number counts its element's sites in the structure's order.", "We haven't compared a gradient at Fr1 and Fr2 with measurement, so the known error doesn't cover it.", "The values leave out spin–orbit coupling.", "The remaining notes are on the crystal's structure and ground state.", "Nearly all the compounds of Fr from which the hull is built are copies of like elements' compounds, so a missing competing phase is likelier than usual.", "The gap of a halide in r²SCAN+rVV10 is typically 25 to 35% too narrow, by our tests.", "With spin–orbit coupling a gap in r²SCAN+rVV10 is usually too narrow, so it needn't be nearer the real one than the gap without."], "values": {"sites": {"Fr1": {"Vzz_1e21_V_per_m2": -31.1, "asymmetry": 0.42}, "Fr2": {"Vzz_1e21_V_per_m2": 9.57, "asymmetry": 0.68}, "Br": {"Vzz_1e21_V_per_m2": 1.87, "asymmetry": 0.0, "Vzz_axis": "along b", "isotope": "79Br", "quadrupole_coupling_size_MHz": 14.0, "highest_NQR_line_MHz": 6.98}, "F": {"Vzz_1e21_V_per_m2": 0.39, "asymmetry": 0.3}}}, "structure": {"cell": {"a": 4.673, "b": 6.02, "c": 15.469}, "sites": [["Fr", "2a", 0, 0, 0], ["Fr", "4j", 0.5, 0, 0.3045], ["Br", "2c", 0.5, 0.5, 0], ["F", "4i", 0, 0, 0.1889]], "relaxed_in": "r²SCAN+rVV10", "starting_structure": "a guess, made by putting other elements into another crystal's structure, with its cell estimated from like compounds, by learned potentials and a fit to DFT's volumes"}, "ground_state": {"method": "r²SCAN+rVV10", "program": "dft", "energy_above_hull_meV_per_atom": 39, "magnetic_order": "none"}, "notes_on_the_results": {"notes": ["By Löwdin's projections, Br's p orbital along the axis of Vzz holds 1.92 electrons, and the two across it 1.93 each on average. These counts move charge from anions to cations, so they compare only between sites with like neighbours, and to about 0.03 electron. In our tests an imbalance of under 0.2 electron followed the gradient poorly."]}, "run_times": {"this_property": ["r²SCAN+rVV10 single point with electric field gradients (6 atoms, 200 k-points): 41 s on 4 vCPUs (Intel Xeon).", "r²SCAN+rVV10 single point (6 atoms, 200 k-points): 40 s on 4 vCPUs (Intel Xeon).", "Together these used 5.4 vCPU-minutes."]}}